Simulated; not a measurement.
{"formula": "K2Sc2HfSe6", "space_group": "C2/m", "property": "relaxed structure and formation energy", "method": {"name": "r²SCAN+rVV10", "program": "dft"}, "notes": ["A learned potential took the relaxation's first steps, and DFT finished it. No distortion of lower symmetry was looked for, except any that an order of spins or orbitals brings, so the crystal may be unstable against one.", "The values with spin–orbit coupling rest on a further run, with no atom moved. All the others leave it out.", "The hull is built from a list of measured and predicted phases of these elements, in the same method. Most of those were relaxed by a learned potential and then loosely by DFT, which in a few left the potential's cell as it was.", "In our tests the cohesive energies of 22 transition metals missed by 0.4 eV per atom on average, and a compound carries its elements' errors in proportion.", "A label such as Se1 counts that element's sites, in the structure's order.", "The formation energy is relative to bcc K, hcp Sc (ferromagnetic in r²SCAN+rVV10, unlike the real metal; the moments lower that metal by about 40 meV per Sc atom), hcp Hf and trigonal Se.", "Our list of phases has no other structure of this formula, so none was compared.", "The gap in r²SCAN+rVV10 is typically 20 to 30% too narrow, by our tests.", "With spin–orbit coupling a gap in r²SCAN+rVV10 is usually too narrow, so it needn't be nearer the real one than the gap without."], "structure": {"cell": {"a": 6.722, "b": 11.627, "c": 8.03, "beta": 106.42}, "sites": [["K", "4g", 0, 0.1678, 0], ["Sc", "4h", 0, 0.3328, 0.5], ["Hf", "2c", 0, 0, 0.5], ["Se", "4i", 0.2645, 0, 0.3044], ["Se", "8j", 0.232, 0.1636, 0.6965]], "relaxed_in": "r²SCAN+rVV10", "before_relaxation": {"source": "a calculated one from the Alexandria database", "space_group": "C2/m", "cell": {"a": 6.775, "b": 11.715, "c": 8.183, "beta": 106.25}, "sites": [["K", "4g", 0, 0.1677, 0], ["Sc", "4h", 0, 0.3327, 0.5], ["Hf", "2c", 0, 0, 0.5], ["Se", "4i", 0.2646, 0, 0.3071], ["Se", "8j", 0.2307, 0.1636, 0.6938]]}}, "values": {"formation_energy_eV_per_atom": -1.812, "energy_above_hull_meV_per_atom": 0, "cohesive_energy_eV_per_atom": 4.83, "band_gap_eV": 1.48, "gap_is_direct": false, "least_direct_gap_eV": 2.19, "density_g_per_cm3": 4.53, "volume_Å3_per_atom": 27.37, "magnetic_order": "none", "formation_energy_with_spin_orbit_eV_per_atom": -1.81, "band_gap_with_spin_orbit_eV": 1.33, "least_direct_gap_with_spin_orbit_eV": 2.01, "dimensions_of_bonding": 3, "is_polar": false, "nearest_neighbours_Å": {"Hf–Se": 2.67, "Sc–Se": 2.71, "K–Se": 3.24}, "neighbours": {"K": "6 Se (4 at 3.24 and 2 at 3.25 Å)", "Sc": "6 Se (4 at 2.71 and 2 at 2.72 Å) [ScSe₆ octahedron]", "Hf": "6 Se (4 at 2.67 and 2 at 2.68 Å) [HfSe₆ octahedron]", "Se1": "1 Hf at 2.68 Å, 2 Sc at 2.71 Å and 2 K at 3.24 Å", "Se2": "1 Hf at 2.67 Å, 2 Sc at 2.71 and 2.72 Å and 2 K at 3.24 and 3.25 Å"}, "shortest_distances_of_other_pairs_Å": {"K–K": 3.87, "Sc–Hf": 3.87, "Sc–Sc": 3.87}, "lowest_mixture_of_other_formulas": [{"formula": "K3Sc3HfSe8", "space_group": "R-3m", "share_of_atoms": 0.909, "formation_energy_eV_per_atom": -1.832, "structure_is_from": "Alexandria"}, {"formula": "HfSe2", "space_group": "P-3m1", "share_of_atoms": 0.091, "formation_energy_eV_per_atom": -1.545, "structure_is_from": "the Materials Project"}], "energy_above_that_mixture_meV_per_atom": -6}, "notes_on_the_results": {"notes": ["Through its 6 Se, Sc shares edges with 3 Sc and 3 Hf. Through its 6 Se, Hf shares edges with 6 Sc. That count leaves out K.", "The relaxed crystal is itself among the listed phases, one from Alexandria.", "No moments survive from a start with parallel spins.", "The band gap is indirect, from Γ to the zone-boundary point k = (0, 1, 0). The least direct gap lies at Γ. Here k is in the reciprocal axes of the conventional cell."], "on_the_method": {"known_error": "On compounds with a large volume per atom in our tests, it missed measured formation enthalpies by 0.06 eV per atom and volumes by 1.7% on average. Its competing phases and elements may have used any of our builds. Put on one zero, their energies agreed within 0.13 meV per atom in nine of ten, but about one magnetic run in fifty ended in another state."}}, "run_times": {"relaxation_and_ground_state": ["The learned potential PET-MAD, first guess at the structure, which DFT may not use (11 atoms): 10 s on 4 vCPUs (Intel Xeon).", "r²SCAN+rVV10 single point, 2 runs (11 atoms): 11 s (3×3×3 k-mesh) and 19 s (30 k-points, spin-polarised) on 4 vCPUs (Intel Xeon).", "r²SCAN+rVV10 single point (11 atoms, 180 k-points): 9 s on 16 vCPUs (AMD EPYC).", "r²SCAN+rVV10 relaxation (11 atoms, 30 k-points, 5 steps): 10 s on 16 vCPUs (Intel Xeon).", "r²SCAN+rVV10 single point with band energies (11 atoms, 32 k-points, bands at 76 k-points): 16 s on 16 vCPUs (Intel Xeon).", "r²SCAN+rVV10 single point with band energies, 2 runs (11 atoms, 32 k-points): 15 s (bands at 17 k-points) and 21 s (bands at 35 k-points) on 4 vCPUs (AMD EPYC).", "r²SCAN+rVV10+SOC single point with band energies, 2 runs (11 atoms, 3×3×3 k-mesh): 12 s (with a search for the band edges over many further k-points) and 13 s (bands at 11 k-points) on 16 vCPUs (AMD EPYC).", "Together these used 21 vCPU-minutes."]}}